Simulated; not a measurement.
{"formula": "Ti5Rh4In", "space_group": "P4/mmm", "property": "Bader charges", "method": {"name": "r²SCAN, with Bader's analysis of the density", "program": "our DFT code", "known_error": "In our tests on over 100 crystals, our DFT code's and VASP's mean charges of an element differed by 0.01 e in the median, and by about 0.3 e at most, in perchlorates, where our DFT code's match a calculation with all the electrons."}, "notes": ["Sites are numbered by element in the order of the structure's list, and are given only where an element's atoms differ by 0.05 e or more.", "A Bader charge is not an oxidation state: in a salt it's usually smaller, and in an alloy it also counts how the atoms share the space.", "Our own script averages the atoms' charges, and gives any maximum of the density on a bond between two like atoms of a non-metal or metalloid to those atoms.", "Electrons between the atoms, as in an electride, count as an atom's unless the density has a maximum there.", "The remaining notes are on the crystal's structure and ground state.", "r²SCAN can give a metal moments that are too large, or that the real one lacks, and can choose the wrong order."], "caution": "The crystal's structure or ground state is in some doubt; see the notes after the results.", "structure": {"cell": {"a": 2.949, "c": 18.061}, "sites": [["Ti", "1a", 0, 0, 0], ["Ti", "2g", 0, 0, 0.1883], ["Ti", "2g", 0, 0, 0.3757], ["Rh", "2h", 0.5, 0.5, 0.1], ["Rh", "2h", 0.5, 0.5, 0.2767], ["In", "1d", 0.5, 0.5, 0.5]], "relaxed_in": "r²SCAN", "starting_structure": "a calculated one from the Alexandria database"}, "values": {"mean_charges_e": {"Ti": 1.33, "Rh": -1.45, "In": -0.83}, "charges_of_unlike_sites_e": {"Ti1": 1.38, "Ti2": 1.47, "Ti3": 1.16, "Rh1": -1.42, "Rh2": -1.48}, "mean_basin_volumes_Å3": {"Ti": 10.5, "Rh": 20.1, "In": 24.4}}, "ground_state": {"method": "r²SCAN", "program": "our DFT code", "energy_above_hull_meV_per_atom": 28, "magnetic_order": "antiferromagnetic", "kind_of_order_is_decided_in_this_method": false}, "notes_on_the_results": {"notes": ["The remaining notes are on the crystal's structure and ground state.", "The magnetic order is undecided, since the lowest states are too close to rank with confidence."]}, "run_times": {"this_property": ["Our DFT code, r²SCAN single point with Bader charges (20 atoms, 288 k-points, spin-polarised): 95 s on 16 vCPUs (AMD EPYC)."]}}